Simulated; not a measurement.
{"material": "amorphous Si₈₃H₁₀N₇ at 2.344 g/cm³", "nominal_atomic_percent": {"H": 10.0, "N": 7.0, "Si": 83.0}, "how_its_cells_were_made": "Learned potentials (NEPs) cooled 6 melts of about 106 atoms (starting temperature 1900 to 2400 K) at 4.7 to 81 K/ps, at the stated density. Of several coolings of each, the amorphous one of lowest energy was annealed by the learned potential PET-MAD. The amorphous ones were 4 from NEP89 and 2 from the NEP fitted to PBEsol. VASP, in r²SCAN+rVV10 without spin, then relaxed each glass's atoms at 0 K. Springs hindered gas molecules from forming while it was hot. The density is an input. So fast a quench leaves far more dangling bonds than a real film has, and the composition may really crystallise or unmix.", "cell": "Number 1 of 6. One cell's values scatter about the glass's.", "atoms_in_the_cell": {"H": 11, "N": 7, "Si": 89}, "structure": {"method": "A learned potential's quench, last relaxed in r²SCAN+rVV10 by our DFT code.", "cubic_cell_side_angstrom": 12.272, "positions_angstrom": {"H": [[11.03, 4.01, 1.18], [8.61, 1.64, 6.57], [3.3, 4.06, 4.01], [5.03, 7.66, 9.65], [7.84, 10.25, 7.71], [5.78, 4.85, 1.61], [10.01, 1.03, 5.03], [3.97, 3.2, 6.55], [12.15, 11.23, 6.58], [7.32, 5.18, 0.02], [11.8, 1.98, 7.5]], "N": [[2.58, 1.91, 0.16], [4.0, 11.89, 0.55], [3.69, 9.18, 2.95], [1.22, 8.77, 4.61], [2.07, 0.16, 10.44], [1.24, 11.61, 0.67], [1.78, 2.21, 3.63]], "Si": [[6.73, 11.27, 2.29], [10.74, 1.77, 10.22], [1.93, 9.24, 3.03], [3.68, 12.15, 2.33], [5.33, 2.75, 6.13], [6.06, 0.86, 7.22], [0.32, 5.07, 3.92], [5.94, 8.04, 0.28], [3.69, 4.89, 8.74], [8.44, 7.67, 6.1], [11.03, 5.14, 10.64], [5.77, 12.07, 0.32], [5.23, 10.61, 9.27], [4.56, 7.85, 2.17], [9.91, 4.6, 0.35], [9.98, 11.23, 0.31], [9.48, 11.95, 5.38], [1.0, 6.68, 7.22], [11.69, 8.63, 4.62], [10.43, 10.5, 3.79], [9.4, 6.34, 1.84], [1.21, 1.21, 4.98], [11.05, 1.73, 2.33], [8.32, 8.23, 0.81], [7.62, 8.55, 4.13], [0.27, 3.34, 10.4], [10.1, 4.65, 6.92], [2.66, 5.41, 3.93], [1.27, 9.69, 8.77], [4.05, 12.1, 7.83], [4.7, 8.77, 10.62], [3.45, 2.02, 3.11], [1.4, 3.21, 0.23], [2.49, 0.22, 12.13], [10.17, 1.25, 0.19], [7.21, 12.12, 5.47], [5.08, 2.26, 10.45], [0.64, 3.12, 2.6], [10.73, 11.08, 7.06], [6.8, 7.47, 7.8], [2.02, 3.13, 8.73], [6.22, 10.04, 5.24], [2.28, 6.56, 9.1], [3.12, 4.78, 0.12], [6.19, 4.81, 3.05], [8.56, 5.47, 5.46], [5.47, 2.72, 3.87], [11.28, 7.46, 10.56], [10.72, 11.93, 9.21], [6.04, 2.08, 0.3], [3.88, 2.77, 1.03], [0.71, 2.61, 6.83], [1.47, 11.42, 2.39], [0.98, 7.57, 1.68], [2.53, 10.26, 6.92], [8.49, 4.74, 3.3], [3.12, 1.2, 9.49], [11.85, 8.09, 8.39], [2.91, 6.3, 1.79], [10.47, 8.75, 6.69], [8.37, 2.72, 0.54], [4.69, 10.51, 3.57], [4.06, 6.7, 5.32], [8.89, 2.47, 2.85], [9.14, 8.37, 10.85], [0.03, 4.76, 6.22], [3.03, 11.97, 5.46], [6.45, 9.69, 7.56], [8.74, 2.87, 7.41], [12.26, 10.74, 12.11], [11.96, 12.27, 3.56], [8.82, 10.15, 2.07], [6.43, 5.99, 11.42], [0.63, 11.47, 10.02], [8.74, 2.82, 9.73], [9.28, 5.03, 9.12], [6.91, 1.44, 9.34], [2.31, 8.17, 5.87], [6.91, 11.68, 10.51], [9.1, 10.71, 10.5], [0.57, 8.48, 11.91], [11.43, 6.89, 2.99], [2.39, 8.42, 10.45], [7.84, 6.77, 9.73], [5.21, 5.85, 7.21], [4.71, 4.55, 10.72], [6.94, 4.29, 6.7], [7.1, 1.06, 3.48], [5.86, 6.99, 3.86]]}}, "density": {"method": "It's an input.", "g_per_cm3": 2.34}, "pressure": {"method": "The static pressure at that density, in r²SCAN+rVV10 by our DFT code.", "known_error": "It was within 1.5 GPa of VASP's in 19 films. It depends on the quench, and isn't a prediction of a deposited film's stress.", "gpa": 2.4}, "thermal_conductivity": {"method": "Calculated by the harmonic theory of Allen and Feldman, in r²SCAN+rVV10 without spin, by our plane-wave PAW DFT code. That relaxed the cell's atoms again at its volume, to 0.003 eV/Å, and found its force constants by perturbation theory, at 500 eV and the k-point (¼, ¼, ¼). They were interpolated to 4×4×4 wavevectors. The long-ranged forces of the Born charges are left out in this cell, where the filled and empty levels at that k-point, which may be a defect's, lie within 0.5 eV, and the levels there are smeared by 0.05 eV. A mode's diffusivity sums its couplings to the others by the heat flux, and we gave that sum's delta function a Gaussian's standard deviation of 1.2 meV, which is four spacings of the lower half of the modes. The modes have Bose–Einstein statistics, and the structure is frozen at every temperature. Anharmonicity, the long free paths of sound waves, any electrons' heat and a film's interfaces are left out.", "known_error": "It failed its check, and can read far too low. For 17 films of silicon nitride, silicon and carbon at room temperature, it gave a median 0.7 of the measured value, and 0.4 to 1.0 for eight in ten. It told them apart no better than one constant does. Hydrogenated silicon came out at a third of the measured value, and a bulk diamond-like carbon at under a tenth. Three carbon films read 0.8 to 1.5 at room temperature, and 0.4 to 0.9 at 100 K.", "cautions": ["Some of these results are doubtful; see the notes after them."], "at_300_k_w_per_m_k": 0.691, "along_x_y_and_z_at_300_k_w_per_m_k": [0.726, 0.689, 0.659], "by_temperature_w_per_m_k": {"100 K": 0.404, "150 K": 0.537, "200 K": 0.615, "250 K": 0.661, "300 K": 0.691, "400 K": 0.724, "500 K": 0.741, "600 K": 0.75}, "notes_on_the_results": {"cautions": ["In this cell, halving or doubling the Gaussian changes the value at 100 K by 11%."]}}, "run_times": ["r²SCAN+rVV10 relaxation, perturbation theory and Allen–Feldman sums in our DFT code (107 atoms): 1,620 s on 16 vCPUs (AMD EPYC)."]}